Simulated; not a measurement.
{"formula": "Mg2RuO4", "space_group": "P4_122", "property": "magnetic ground state among collinear orders", "method": {"name": "r²SCAN", "program": "dft", "known_error": "On insulators without a U in our tests, it told rightly whether a magnet has a net moment or is an antiferromagnet in 124 of 135, missed measured ordered moments by 0.4 μB on average, and gave an order to 9 of 22 that really have none."}, "notes": ["The moments are spins alone, and a site's is that within a sphere whose radius is about 0.4 of its atom's shortest bond. That holds only a third to three quarters of a 4d or 5d ion's spin.", "A label such as O1 counts that element's sites, in the structure's order."], "caution": "Some of these results are doubtful; see the notes after them.", "values": {"magnetic_order": "antiferromagnetic", "kind_of_order_is_decided_in_this_method": true, "net_moment_μB_per_formula_unit": 0.0, "site_moments_μB": {"Ru": [1.22, -1.22], "O1": [0.08, -0.08], "O2": [0.07, -0.07]}, "list_of_orders": [{"order": "the ground state's order (spins opposed in none of the Ru–Ru pairs at 2.91 Å and all at 5.24 Å)", "energy_meV_per_magnetic_atom": -3.2}, {"order": "spins opposed in none of the Ru–Ru pairs at 2.91 Å and half at 5.24 Å", "energy_meV_per_magnetic_atom": -1.6}, {"order": "parallel spins", "energy_meV_per_magnetic_atom": 0}, {"order": "spins opposed in half of the Ru–Ru pairs at 2.91 Å and half at 5.24 Å", "energy_meV_per_magnetic_atom": 97}, {"order": "spins opposed in all of the Ru–Ru pairs at 2.91 Å and 1/3 at 5.24 Å", "energy_meV_per_magnetic_atom": 135}]}, "structure": {"cell": {"a": 6.005, "c": 8.397}, "sites": [["Mg", "4a", 0, 0.2553, 0], ["Mg", "4c", 0.2376, 0.2376, 0.375], ["Ru", "4b", 0.5, 0.2622, 0], ["O", "8d", 0.0352, 0.2616, 0.7547], ["O", "8d", 0.2538, 0.4932, 0.993]], "relaxed_in": "r²SCAN", "starting_structure": "a calculated one from the Alexandria database"}, "ground_state": {"method": "r²SCAN", "program": "dft", "energy_above_hull_meV_per_atom": 35}, "notes_on_the_results": {"notes": ["By their coarse meshes of k-points, the list's energies can be several meV off.", "Spins are parallel out to 5.08 Å, and opposed in all of the Ru–Ru pairs at 5.24 Å and in all at 6.01 Å. The spins form (110) layers 2.0 to 2.2 Å apart, two up and two down.", "This is the lowest state found from nine collinear starts. The list's distances and energies, per Ru, are from rougher runs with fewer k-points, on the structure relaxed from parallel spins. With the full k-points, and relaxed only where that promised a gain, this state lies 3.0 meV per Ru below parallel spins. The list leaves out further states, from +113 up. In the list, the state at +97 is a metal.", "Without a U, the gap in r²SCAN of a compound with moments on an open d shell can be several times too narrow.", "The ground state leaves out spin–orbit coupling, which is strong on Ru, and can change or remove the moments, and with them the order and any gap."]}}